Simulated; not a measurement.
{"material": "amorphous Nd₂Zn₂O₅ on Si", "family": "amorphous insulators on silicon, germanium and other cubic channels", "design": {"channel": "Si", "host": "Nd", "guest": "Zn", "share": 0.5, "nitrogen": 0}, "what": "one cell of amorphous Nd₂Zn₂O₅", "formula": "Nd24Zn24O60", "method": "Quenched from the melt with the learned potential PET-MAD, which also gave the vibrations, and relaxed with its cell in r²SCAN (our DFT code). The gap with vibrations is from one snapshot, so its difference from the gap at rest is noisy. A gap is at Γ. It passes over one filled level for every 20 anions, and up to as many empty ones that are spread over fewer than ten atoms. The optical permittivity is from r²SCAN in VASP.", "check_against_measurements": {"summary": "This method failed its check, against internal photoemission from one group on 12 channels and photoemission from seven groups on silicon. Between channels, a change in the insulator's conduction edge over the channel's valence edge was 0.68 eV off (root mean square), where 0.5 was allowed and predicting no change gives 0.70. A change of insulator was 0.69 eV off for electrons, against 0.64, and 0.87 for holes, against 0.92. Without silica, both were about twice as far off as predicting no change. Against internal photoemission, the conduction edges of insulators other than silica lay 0.5 eV too low on silicon, on average, and 0.5 eV too high on germanium. Barriers for holes were 0.7 eV too high on average, and Al₂O₃'s and HfO₂'s on silicon 0.9 to 2.3 eV too high. Nine of the alloy channels weren't compared, SiGe among them. The channel's gap, which the barrier for electrons subtracts, is unchecked, as are the density, the permittivity and the bonds.", "properties": {}}, "known_limit": "Where our DFT code holds a lanthanide's 4f shell in the core, it uses pslibrary's PAW files with an added f projector. That projector was set by agreement with VASP, so a repeat in VASP isn't wholly independent.", "caveats": ["The learned potential treated Nd as La. DFT has Nd with its 4f shell in the core, so the edges leave out any 4f levels.", "By our own rule, a cell is partly crystallised if its cations' strongest Bragg peak is over half a perfect crystal's. Glassy ones have 0.15 to 0.4 of it, and some lie between.", "The hybrid's gaps of these glasses can miss those of real films by about 2 eV either way. Silica's is 9.9 eV against a measured 8.9 (Afanas'ev and Stesmans, 2000)."], "quench_ps": 14.4, "partly_crystallised": false, "density_g_cm3": 6.188, "optical_permittivity_zz": 4.08, "gap_ev": {"r2scan": 2.825, "hse06": 3.927, "dielectric_dependent_pbe0": 4.614, "dielectric_dependent_pbe0_with_vibrations": 4.309}, "cations": {"Nd": {"anions_around": 6.417, "median_bond_angstrom": 2.425}, "Zn": {"anions_around": 3.917, "median_bond_angstrom": 1.969}}, "largest_force_left_ev_angstrom": 0.025, "structure_from_learned_potential": {"lattice_angstrom": [[11.915, 0.0, 0.0], [0.0, 11.915, 0.0], [0.0, 0.0, 11.915]], "sites_fractional": [["Zn", 0.0705, 0.2171, 0.5065], ["Nd", 0.4922, 0.5156, 0.353], ["Zn", 0.488, 0.9452, 0.6529], ["O", 0.4505, 0.8425, 0.2655], ["Nd", 0.2145, 0.5834, 0.0384], ["O", 0.1773, 0.1159, 0.5799], ["Nd", 0.112, 0.9412, 0.4852], ["Zn", 0.374, 0.3674, 0.0494], ["O", 0.8176, 0.2508, 0.1047], ["O", 0.7319, 0.8131, 0.2951], ["O", 0.1498, 0.2533, 0.8244], ["Zn", 0.8901, 0.837, 0.2681], ["O", 0.8572, 0.3199, 0.8161], ["O", 0.6424, 0.2546, 0.5592], ["O", 0.5827, 0.0524, 0.7385], ["O", 0.5122, 0.1393, 0.3415], ["Zn", 0.4084, 0.8122, 0.7999], ["Zn", 0.8431, 0.0795, 0.4839], ["Nd", 0.7953, 0.3976, 0.4927], ["Zn", 0.9304, 0.5664, 0.251], ["Nd", 0.5664, 0.6054, 0.649], ["Nd", 0.5428, 0.6593, 0.9696], ["O", 0.0189, 0.081, 0.9266], ["O", 0.7511, 0.4926, 0.6515], ["Zn", 0.4352, 0.2486, 0.2571], ["O", 0.7164, 0.0209, 0.9443], ["O", 0.8226, 0.7463, 0.614], ["Nd", 0.9222, 0.1617, 0.2472], ["Nd", 0.0339, 0.4178, 0.7608], ["O", 0.5487, 0.6091, 0.1781], ["O", 0.401, 0.2674, 0.9113], ["O", 0.6922, 0.7599, 0.0583], ["O", 0.4783, 0.9539, 0.4947], ["O", 0.9903, 0.7993, 0.3952], ["O", 0.5287, 0.8563, 0.8978], ["Zn", 0.7311, 0.4207, 0.8058], ["O", 0.092, 0.8918, 0.6659], ["Nd", 0.1785, 0.1954, 0.014], ["O", 0.6898, 0.6716, 0.8307], ["Nd", 0.845, 0.6542, 0.997], ["Zn", 0.174, 0.1393, 0.2869], ["O", 0.9211, 0.5732, 0.8295], ["O", 0.0513, 0.615, 0.6095], ["Zn", 0.0459, 0.485, 0.4964], ["O", 0.3615, 0.7307, 0.027], ["Zn", 0.6651, 0.1128, 0.622], ["Nd", 0.3532, 0.9963, 0.1831], ["O", 0.0808, 0.5445, 0.2036], ["O", 0.4821, 0.3707, 0.1668], ["O", 0.3929, 0.5072, 0.9455], ["O", 0.5626, 0.4248, 0.7501], ["Nd", 0.6824, 0.3919, 0.1447], ["Zn", 0.3184, 0.3964, 0.5443], ["O", 0.0855, 0.0927, 0.157], ["O", 0.1937, 0.8512, 0.1482], ["O", 0.3615, 0.3262, 0.4001], ["O", 0.0882, 0.2654, 0.344], ["O", 0.215, 0.39, 0.069], ["O", 0.7949, 0.2073, 0.3948], ["O", 0.2596, 0.0248, 0.3648], ["Zn", 0.4121, 0.7082, 0.1884], ["Nd", 0.1666, 0.0293, 0.7748], ["Zn", 0.3068, 0.5368, 0.8089], ["O", 0.1423, 0.8546, 0.8965], ["Nd", 0.02, 0.9193, 0.0504], ["Nd", 0.1424, 0.7189, 0.2799], ["Nd", 0.0371, 0.7405, 0.7787], ["O", 0.9876, 0.078, 0.4294], ["O", 0.3535, 0.9569, 0.7469], ["O", 0.7561, 0.9924, 0.5744], ["O", 0.2962, 0.1985, 0.1873], ["O", 0.5779, 0.8072, 0.6599], ["O", 0.9148, 0.5473, 0.4136], ["Nd", 0.6747, 0.942, 0.1255], ["Zn", 0.8116, 0.626, 0.7215], ["Nd", 0.7108, 0.8716, 0.8046], ["Zn", 0.2952, 0.2972, 0.7745], ["O", 0.6547, 0.4506, 0.9581], ["O", 0.9634, 0.7436, 0.1514], ["O", 0.2503, 0.7819, 0.4467], ["Zn", 0.268, 0.8569, 0.9932], ["O", 0.1952, 0.504, 0.4468], ["O", 0.8973, 0.8157, 0.9014], ["O", 0.8665, 0.9825, 0.1812], ["O", 0.4172, 0.5306, 0.5386], ["O", 0.382, 0.257, 0.6435], ["Nd", 0.3723, 0.1314, 0.4903], ["Nd", 0.2111, 0.4042, 0.2762], ["Nd", 0.4799, 0.0623, 0.907], ["Zn", 0.9331, 0.6913, 0.5086], ["O", 0.2449, 0.4415, 0.6903], ["O", 0.3077, 0.5929, 0.2369], ["O", 0.5151, 0.0435, 0.0934], ["O", 0.7923, 0.5544, 0.1738], ["O", 0.649, 0.393, 0.35], ["O", 0.6068, 0.6418, 0.4581], ["Nd", 0.2524, 0.6377, 0.5809], ["Nd", 0.8453, 0.1674, 0.9309], ["O", 0.1532, 0.5811, 0.8574], ["O", 0.2905, 0.0266, 0.9825], ["Nd", 0.6709, 0.8264, 0.4827], ["Zn", 0.5112, 0.3927, 0.8966], ["Zn", 0.5283, 0.312, 0.6505], ["Zn", 0.6871, 0.6812, 0.2162], ["Zn", 0.633, 0.2287, 0.3885], ["Zn", 0.3841, 0.8585, 0.4099], ["O", 0.9913, 0.3483, 0.569], ["O", 0.383, 0.6674, 0.7431]]}, "structure_after_r2scan": {"lattice_angstrom": [[11.826, 0.306, -0.244], [0.306, 11.43, -0.013], [-0.244, -0.013, 11.906]], "sites_fractional": [["Zn", 0.0659, 0.2097, 0.504], ["Nd", 0.4759, 0.5154, 0.359], ["Zn", 0.4983, 0.9654, 0.6582], ["O", 0.4551, 0.843, 0.2562], ["Nd", 0.2171, 0.5843, 0.0362], ["O", 0.1678, 0.1024, 0.5884], ["Nd", 0.1375, 0.934, 0.4828], ["Zn", 0.3717, 0.3559, 0.0352], ["O", 0.8087, 0.2597, 0.1136], ["O", 0.7325, 0.8121, 0.3145], ["O", 0.1602, 0.2322, 0.8197], ["Zn", 0.8905, 0.8394, 0.2817], ["O", 0.8584, 0.3252, 0.8104], ["O", 0.643, 0.2748, 0.5569], ["O", 0.5997, 0.0597, 0.7572], ["O", 0.5425, 0.1345, 0.3339], ["Zn", 0.4085, 0.8165, 0.7954], ["Zn", 0.8496, 0.0843, 0.4814], ["Nd", 0.8013, 0.4077, 0.4907], ["Zn", 0.9368, 0.5733, 0.246], ["Nd", 0.557, 0.6181, 0.6496], ["Nd", 0.5435, 0.6511, 0.9741], ["O", 0.9864, 0.1032, 0.958], ["O", 0.7383, 0.5134, 0.6375], ["Zn", 0.4622, 0.1967, 0.2009], ["O", 0.6871, 0.0324, 0.9738], ["O", 0.8399, 0.758, 0.6224], ["Nd", 0.9227, 0.1614, 0.2454], ["Nd", 0.0369, 0.4183, 0.7549], ["O", 0.5552, 0.6006, 0.176], ["O", 0.4113, 0.2607, 0.8975], ["O", 0.6886, 0.7683, 0.0631], ["O", 0.492, 0.9537, 0.4984], ["O", 0.0075, 0.7955, 0.4017], ["O", 0.5195, 0.852, 0.9088], ["Zn", 0.7271, 0.427, 0.7956], ["O", 0.1456, 0.8392, 0.6526], ["Nd", 0.16, 0.1886, 0.0147], ["O", 0.691, 0.6633, 0.8424], ["Nd", 0.8423, 0.6488, 0.9995], ["Zn", 0.1711, 0.1394, 0.2939], ["O", 0.9244, 0.573, 0.833], ["O", 0.0496, 0.5993, 0.6182], ["Zn", 0.0528, 0.4768, 0.4873], ["O", 0.3601, 0.7276, 0.0207], ["Zn", 0.6618, 0.1372, 0.6398], ["Nd", 0.3235, 0.9756, 0.1796], ["O", 0.087, 0.5394, 0.1922], ["O", 0.4824, 0.3531, 0.156], ["O", 0.3933, 0.5039, 0.9456], ["O", 0.5641, 0.4337, 0.7515], ["Nd", 0.6724, 0.4034, 0.1537], ["Zn", 0.3031, 0.3951, 0.5351], ["O", 0.0904, 0.073, 0.1661], ["O", 0.1849, 0.8243, 0.1362], ["O", 0.3674, 0.3364, 0.3933], ["O", 0.086, 0.2751, 0.3443], ["O", 0.2116, 0.3824, 0.0571], ["O", 0.8059, 0.2232, 0.392], ["O", 0.2675, 0.0207, 0.3656], ["Zn", 0.4142, 0.7037, 0.1815], ["Nd", 0.1785, 0.0229, 0.7678], ["Zn", 0.3068, 0.5332, 0.8067], ["O", 0.1188, 0.8712, 0.8915], ["Nd", 0.0046, 0.916, 0.0548], ["Nd", 0.1494, 0.7028, 0.2863], ["Nd", 0.0258, 0.7416, 0.7765], ["O", 0.9921, 0.0688, 0.4238], ["O", 0.3652, 0.9754, 0.7517], ["O", 0.7525, 0.0157, 0.5703], ["O", 0.2908, 0.1906, 0.1913], ["O", 0.59, 0.8164, 0.6762], ["O", 0.914, 0.5508, 0.4079], ["Nd", 0.6591, 0.9473, 0.1512], ["Zn", 0.8071, 0.6333, 0.7252], ["Nd", 0.6998, 0.8743, 0.84], ["Zn", 0.3001, 0.2773, 0.7562], ["O", 0.6548, 0.4474, 0.9633], ["O", 0.9547, 0.7405, 0.1592], ["O", 0.2721, 0.7702, 0.4388], ["Zn", 0.2545, 0.8503, 0.9779], ["O", 0.1939, 0.5185, 0.4341], ["O", 0.8891, 0.8193, 0.9098], ["O", 0.8547, 0.9848, 0.191], ["O", 0.4289, 0.5053, 0.5509], ["O", 0.3892, 0.2454, 0.6252], ["Nd", 0.3972, 0.1356, 0.459], ["Nd", 0.2207, 0.3913, 0.2633], ["Nd", 0.4775, 0.0627, 0.9169], ["Zn", 0.9413, 0.6919, 0.5107], ["O", 0.2405, 0.4357, 0.6873], ["O", 0.3165, 0.5816, 0.2317], ["O", 0.4888, 0.0525, 0.1104], ["O", 0.796, 0.5535, 0.1692], ["O", 0.648, 0.4152, 0.3545], ["O", 0.5481, 0.6869, 0.4599], ["Nd", 0.2387, 0.6503, 0.5883], ["Nd", 0.8146, 0.1852, 0.9394], ["O", 0.1543, 0.5923, 0.8531], ["O", 0.279, 0.0245, 0.976], ["Nd", 0.6811, 0.8426, 0.5028], ["Zn", 0.5189, 0.3839, 0.893], ["Zn", 0.5113, 0.3521, 0.622], ["Zn", 0.6891, 0.6838, 0.2201], ["Zn", 0.6395, 0.2448, 0.3901], ["Zn", 0.4295, 0.8155, 0.4169], ["O", 0.9913, 0.3486, 0.5698], ["O", 0.3803, 0.6685, 0.7379]]}, "run_times": ["r²SCAN and HSE06 on the channel's crystal in our DFT code (8 atoms): 26 s on 16 vCPUs (Intel Xeon).", "melt, quench and vibrations of the glass with PET-MAD, 6 runs (108 atoms): 2,023 to 2,777 s each on 4 vCPUs (AMD EPYC).", "r²SCAN relaxation of the glass in our DFT code, 6 runs (108 atoms): 214 to 611 s each on 16 vCPUs (AMD EPYC, Intel Xeon).", "levels of the glass in our DFT code, once with HSE06 and twice with dielectric-dependent PBE0, 6 runs (108 atoms): 543 to 643 s each on 16 vCPUs (Intel Xeon).", "melt and quench of the insulator on the channel with PET-MAD, 10 runs (221 atoms): 904 to 1,437 s each on 16 vCPUs (AMD EPYC).", "r²SCAN relaxation of the stack in our DFT code, 10 runs (221 atoms): 202 to 456 s each on 16 vCPUs (AMD EPYC, Intel Xeon)."]}